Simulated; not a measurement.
{"material": "amorphous SiO₂/largely crystalline HfO₂ with an oxide layer of 50% Ca and 50% Sn", "family": "dipole layers between amorphous silica and largely crystalline hafnia", "design": {"dopant": "Sn", "codopant": "Ca", "share": 50}, "added_cations_1e14_per_cm2": {"Ca": 3.63, "Sn": 3.63}, "method": "Learned potentials made this structure. NEP89 quenched the two films, and PET-MAD relaxed them, and then, with every mass set to 25 u, melted the middle of the stack at 5000 K, held it at 3200 K for 4.5 ps, cooled it to 1400 K in 9 ps and then to 100 K, and relaxed it. r²SCAN at 500 eV (PAW, Γ point, dipole correction) then relaxed it for up to 12 steps, towards 0.12 eV/Å. Atoms tagged 0 stayed where the potentials put them, and those tagged 2 moved as one body. The undoped stacks' and crystalline oxides' values were calculated beforehand in the DFT code, with the same PAW files. A threshold shift is the vacuum step of a blank, which is the same stack with a layer of HfO₂, less this stack's.", "check_against_measurements": "This method missed its check: for six elements, differences between mean shifts were 0.32 V off, where 0.25 was allowed and predicting no change gives 0.44. That supports a large change's direction, and not its size. The other quantities are unchecked. No measured shift was compared for Ca. No measured shift was compared for Sn.", "limits": "There is no silicon channel, gate metal or fixed charge, and the layer was put at the interface by hand. The potentials have no explicit long-range electrostatics. PET-MAD's energies favour large dipoles more than r²SCAN's do, so it probably exaggerates differences between layers. The slab's free faces can set its gap. The melt's height is fixed by an assumed volume for each oxide, which the added thickness mostly repeats.", "note": "This is one small glass. Its step scatters from glass to glass by 0.6 to 1.2 V, depending on the layer, so only the mean of many is a prediction. A state's shares are as the DFT code divides it among the atoms, and another division would give other shares.", "zero_of_the_shifts": "The blank only adds HfO₂ to HfO₂, which should shift nothing, yet its vacuum step lies 0.26 ± 0.05 V from that of the stack with no layer, for an unknown cause. So the zero of these shifts is unsure by about that much, and those from the blank were mostly more negative than the measured ones.", "threshold_shift_of_all_cells_V": {"mean": -0.522, "standard_error": 0.074, "cells": 123, "mean_from_the_stack_with_no_layer": -0.273}, "r2SCAN": {"vacuum_step_hafnia_less_silica_eV": -1.321, "slab_gap_eV": 2.816, "highest_filled_state_shares": {"O": 0.94, "Si": 0.0, "Hf": 0.02, "Ca": 0.03, "Sn": 0.01}, "lowest_empty_state_shares": {"O": 0.6, "Si": 0.04, "Hf": 0.01, "Ca": 0.03, "Sn": 0.33}, "threshold_shift_V": -0.356, "largest_force_left_eV_per_angstrom": 0.692, "dopants": {"Ca": {"effective_coordination_number": 4.71, "oxygen_bond_angstrom": 2.35, "share_of_its_oxygens_on_Si": 0.4, "share_of_its_oxygens_on_Hf": 0.6}, "Sn": {"effective_coordination_number": 4.21, "oxygen_bond_angstrom": 1.968, "share_of_its_oxygens_on_Si": 0.6, "share_of_its_oxygens_on_Hf": 0.27}}, "Si_O_Si_bridges": 41, "oxygens_on_one_Si": 14, "O_O_bonds": 0}, "structure_from_the_learned_potentials": {"cell_angstrom": [10.5, 10.5, 29.0], "elements": "O O O O Si O O Si Si Si O O Si O O O O Si Si O O O O O Si Si O Si O O O O O Si Si Si O Si Si Si Si O O O O O O Si O O O O O O O O O O Si Si Si O O Si O O Si O O O Si O O O Hf O O Hf O O O Hf O O Hf O Hf Hf O O O O Hf Hf Hf O O O Hf Hf O O O O O O O Hf Hf Hf Hf O O Hf Hf O O O O Hf O O Hf Hf O Hf O Hf O O O Hf O O O O O O Hf O O O O O O Ca O O O Ca O Sn O Sn Sn O O Ca O O O Sn Ca O", "tags": "01001011111001110110111010011010100000000111001001101010000100000110111021211212122221222112111221122222221111111222111112112112121212122222121111111111111111111111", "positions_angstrom": [[6.782, 2.084, 7.496], [8.553, 8.698, 10.717], [2.41, 1.189, 8.293], [6.141, 0.869, 5.256], [1.852, 7.275, 11.896], [6.708, 7.78, 6.525], [2.33, 4.059, 19.828], [9.384, 1.25, 11.852], [0.461, 5.593, 9.69], [7.703, 9.384, 11.948], [2.484, 3.565, 12.27], [4.824, 8.987, 5.377], [7.979, 6.825, 6.943], [9.369, 4.11, 19.149], [3.605, 3.586, 9.894], [1.581, 6.642, 10.402], [10.348, 5.186, 8.178], [2.576, 0.42, 9.714], [8.436, 7.274, 9.914], [9.706, 1.882, 7.899], [1.939, 1.613, 10.651], [6.118, 9.462, 11.479], [9.624, 6.235, 10.37], [5.014, 4.557, 7.693], [5.373, 0.376, 11.076], [10.426, 5.354, 6.563], [1.465, 5.712, 6.111], [2.201, 3.219, 10.691], [2.014, 9.431, 9.386], [2.702, 5.34, 8.388], [0.897, 4.131, 10.324], [10.083, 3.88, 6.006], [9.35, 2.741, 12.354], [9.359, 0.531, 8.733], [7.016, 2.098, 5.883], [4.957, 0.007, 5.984], [5.346, 5.989, 5.435], [6.513, 0.741, 8.353], [1.21, 9.049, 8.017], [5.143, 7.518, 6.044], [9.977, 2.309, 6.352], [7.127, 6.561, 10.494], [10.455, 0.378, 12.706], [1.137, 6.331, 12.98], [9.336, 6.486, 6.067], [7.905, 10.429, 8.372], [3.959, 0.01, 10.407], [2.366, 6.455, 7.262], [0.948, 1.643, 6.017], [5.73, 7.158, 13.322], [6.156, 1.137, 9.867], [7.331, 5.355, 7.132], [1.455, 8.836, 12.145], [8.602, 1.874, 5.543], [4.628, 6.049, 9.96], [1.222, 7.476, 7.807], [6.362, 3.542, 5.483], [3.753, 7.246, 6.908], [2.174, 0.802, 6.697], [3.911, 6.565, 16.256], [5.979, 4.816, 6.413], [10.334, 9.829, 8.292], [5.356, 10.391, 7.582], [4.13, 4.898, 9.01], [1.809, 9.721, 6.669], [3.513, 7.373, 12.257], [4.357, 7.966, 13.602], [3.577, 0.885, 5.877], [9.597, 0.983, 10.255], [3.51, 7.438, 14.918], [1.072, 9.915, 13.321], [8.545, 7.534, 8.262], [7.621, 5.569, 21.917], [4.268, 4.934, 18.407], [2.369, 6.688, 22.214], [5.45, 6.185, 16.265], [10.31, 4.414, 15.401], [9.371, 1.436, 22.215], [4.407, 9.877, 18.799], [7.619, 8.095, 21.725], [8.42, 9.663, 16.477], [4.119, 4.104, 23.314], [4.111, 2.847, 21.731], [5.87, 8.06, 23.677], [2.369, 1.439, 22.215], [9.405, 6.8, 15.676], [5.871, 6.686, 22.209], [4.119, 9.353, 23.312], [2.372, 5.254, 23.744], [5.16, 1.374, 12.318], [0.419, 8.998, 14.548], [0.616, 8.094, 21.728], [7.825, 8.135, 19.504], [0.597, 2.864, 19.526], [4.296, 3.312, 19.681], [5.873, 5.252, 23.737], [0.618, 2.845, 21.733], [5.883, 1.762, 20.086], [9.13, 0.445, 17.853], [5.87, 1.437, 22.214], [9.37, 2.809, 23.685], [2.367, 8.061, 23.683], [5.87, 0.001, 23.74], [2.371, 0.003, 23.741], [4.119, 0.322, 21.922], [7.619, 2.844, 21.73], [5.826, 7.239, 19.767], [9.548, 5.206, 17.073], [7.793, 2.994, 19.646], [2.265, 5.388, 18.296], [5.8, 0.702, 18.198], [7.212, 9.905, 18.843], [4.096, 1.984, 18.224], [0.619, 9.35, 23.312], [7.62, 9.349, 23.31], [9.37, 10.499, 23.742], [4.623, 9.506, 13.898], [0.64, 1.238, 18.208], [9.678, 9.204, 18.96], [2.575, 0.476, 18.488], [7.627, 4.392, 16.992], [7.62, 0.32, 21.923], [3.933, 8.091, 19.514], [6.305, 5.564, 17.971], [9.369, 8.058, 23.68], [0.531, 7.89, 19.544], [2.32, 1.606, 20.145], [7.621, 4.103, 23.31], [6.247, 4.283, 19.614], [9.369, 5.252, 23.739], [9.453, 1.564, 16.222], [0.62, 4.101, 23.317], [2.378, 6.766, 20.028], [5.869, 2.812, 23.682], [3.536, 7.376, 17.65], [0.62, 0.318, 21.922], [0.622, 5.567, 21.923], [2.368, 2.811, 23.687], [9.372, 6.686, 22.21], [4.111, 8.097, 21.728], [9.369, 6.936, 20.201], [4.119, 5.571, 21.922], [5.609, 4.4, 12.445], [9.35, 1.633, 20.066], [2.254, 0.371, 13.843], [1.141, 6.744, 15.142], [7.988, 0.458, 12.179], [2.07, 9.223, 19.356], [8.057, 8.578, 13.304], [7.506, 2.39, 15.736], [7.542, 1.839, 17.985], [5.597, 6.182, 11.632], [2.729, 5.451, 16.242], [3.945, 0.51, 15.032], [8.996, 8.586, 15.017], [0.91, 3.946, 17.74], [7.873, 6.79, 18.054], [0.96, 2.353, 16.011], [5.648, 0.703, 16.189], [4.084, 2.498, 14.71], [2.607, 0.478, 16.498], [4.302, 3.042, 12.867], [10.414, 4.446, 13.037], [0.564, 6.588, 17.953]]}, "structure_after_r2SCAN": {"cell_angstrom": [10.5, 10.5, 29.0], "elements": "O O O O Si O O Si Si Si O O Si O O O O Si Si O O O O O Si Si O Si O O O O O Si Si Si O Si Si Si Si O O O O O O Si O O O O O O O O O O Si Si Si O O Si O O Si O O O Si O O O Hf O O Hf O O O Hf O O Hf O Hf Hf O O O O Hf Hf Hf O O O Hf Hf O O O O O O O Hf Hf Hf Hf O O Hf Hf O O O O Hf O O Hf Hf O Hf O Hf O O O Hf O O O O O O Hf O O O O O O Ca O O O Ca O Sn O Sn Sn O O Ca O O O Sn Ca O", "tags": "01001011111001110110111010011010100000000111001001101010000100000110111021211212122221222112111221122222221111111222111112112112121212122222121111111111111111111111", "positions_angstrom": [[6.782, 2.084, 7.496], [8.613, 8.667, 10.627], [2.41, 1.189, 8.293], [6.141, 0.869, 5.256], [1.927, 7.078, 11.846], [6.708, 7.78, 6.525], [2.705, 3.504, 19.295], [9.418, 1.108, 11.861], [0.497, 5.518, 9.681], [7.753, 9.284, 11.872], [2.55, 3.53, 12.283], [4.824, 8.987, 5.377], [7.979, 6.825, 6.943], [9.774, 3.578, 18.716], [3.624, 3.602, 9.906], [1.641, 6.539, 10.341], [10.348, 5.186, 8.178], [2.598, 0.405, 9.709], [8.511, 7.222, 9.886], [9.706, 1.882, 7.899], [1.979, 1.589, 10.66], [6.206, 9.42, 11.336], [9.701, 6.206, 10.378], [5.014, 4.557, 7.693], [5.398, 0.32, 11.058], [10.426, 5.354, 6.563], [1.465, 5.712, 6.111], [2.237, 3.195, 10.716], [2.022, 9.426, 9.376], [2.702, 5.34, 8.388], [0.91, 4.052, 10.307], [10.083, 3.88, 6.006], [9.426, 2.518, 12.585], [9.359, 0.531, 8.733], [7.016, 2.098, 5.883], [4.957, 0.007, 5.984], [5.346, 5.989, 5.435], [6.513, 0.741, 8.353], [1.21, 9.049, 8.017], [5.143, 7.518, 6.044], [9.977, 2.309, 6.352], [7.258, 6.405, 10.449], [10.496, 0.056, 12.428], [1.139, 6.211, 12.937], [9.336, 6.486, 6.067], [7.905, 10.429, 8.372], [3.986, -0.016, 10.378], [2.366, 6.455, 7.262], [0.948, 1.643, 6.017], [5.903, 7.06, 13.071], [6.156, 1.146, 9.872], [7.331, 5.355, 7.132], [1.759, 8.688, 12.104], [8.602, 1.874, 5.543], [4.74, 6.072, 9.85], [1.222, 7.476, 7.807], [6.362, 3.542, 5.483], [3.753, 7.246, 6.908], [2.174, 0.802, 6.697], [4.312, 6.06, 15.776], [5.979, 4.816, 6.413], [10.334, 9.829, 8.292], [5.356, 10.391, 7.582], [4.13, 4.898, 9.01], [1.809, 9.721, 6.669], [3.583, 6.929, 12.149], [4.466, 7.742, 13.319], [3.577, 0.885, 5.877], [9.518, 1.034, 10.247], [3.87, 7.27, 14.765], [1.164, 9.762, 13.192], [8.545, 7.534, 8.262], [8.029, 4.964, 21.345], [4.61, 4.18, 17.751], [2.777, 6.083, 21.642], [5.824, 5.584, 15.734], [10.124, 3.633, 15.2], [9.779, 0.831, 21.643], [4.852, 9.25, 18.234], [8.027, 7.49, 21.153], [8.501, 8.991, 16.281], [4.527, 3.499, 22.742], [4.519, 2.243, 21.159], [6.277, 7.456, 23.105], [2.777, 0.834, 21.643], [9.739, 6.234, 15.079], [6.279, 6.082, 21.637], [4.526, 8.748, 22.74], [2.78, 4.649, 23.172], [5.166, 1.272, 12.358], [0.533, 8.776, 14.376], [1.024, 7.489, 21.156], [8.236, 7.576, 18.941], [0.996, 2.314, 18.985], [4.627, 2.631, 19.105], [6.28, 4.648, 23.166], [1.025, 2.24, 21.161], [6.272, 1.173, 19.478], [9.524, -0.114, 17.427], [6.278, 0.832, 21.642], [9.778, 2.204, 23.114], [2.775, 7.456, 23.111], [6.277, -0.604, 23.168], [2.778, -0.602, 23.17], [4.527, -0.283, 21.35], [8.027, 2.24, 21.158], [6.247, 6.622, 19.204], [9.8, 4.683, 16.822], [8.103, 2.456, 19.024], [2.675, 4.811, 17.757], [6.23, 0.076, 17.58], [7.596, 9.382, 18.535], [4.484, 1.304, 17.621], [1.027, 8.745, 22.74], [8.028, 8.744, 22.739], [9.778, 9.894, 23.17], [4.398, 9.328, 13.236], [1.087, 0.715, 17.692], [10.116, 8.631, 18.409], [2.985, -0.152, 17.991], [7.902, 3.741, 16.829], [8.028, -0.285, 21.352], [4.344, 7.546, 19.041], [6.565, 5.011, 17.554], [9.777, 7.453, 23.108], [0.954, 7.33, 19.027], [2.802, 1.082, 19.593], [8.029, 3.498, 22.738], [6.528, 3.722, 19.198], [9.777, 4.647, 23.168], [9.897, 0.703, 15.68], [1.028, 3.496, 22.745], [2.764, 6.169, 19.479], [6.276, 2.207, 23.11], [3.991, 6.687, 17.262], [1.028, -0.287, 21.35], [1.03, 4.962, 21.352], [2.776, 2.207, 23.115], [9.78, 6.081, 21.638], [4.519, 7.492, 21.156], [9.788, 6.358, 19.623], [4.527, 4.966, 21.351], [5.696, 4.198, 12.418], [9.709, 1.066, 19.456], [2.17, 0.416, 13.732], [1.526, 6.784, 15.093], [8.021, 0.342, 12.265], [2.513, 8.657, 18.961], [8.131, 8.348, 13.123], [8.281, 2.005, 15.066], [7.946, 1.24, 17.384], [5.717, 5.926, 11.504], [3.062, 5.038, 15.642], [4.14, 0.206, 14.638], [9.162, 8.098, 14.74], [1.26, 3.457, 17.221], [8.263, 6.181, 17.5], [1.277, 1.828, 15.444], [5.92, 0.149, 15.58], [3.923, 2.226, 14.7], [3.0, -0.509, 16.076], [4.311, 2.959, 12.952], [10.156, 4.551, 13.165], [0.981, 6.109, 17.376]]}, "run_times": ["melt and quench of 2 cells with the learned potential PET-MAD, 64 runs (164 atoms): 2,916 to 5,098 s each on 4 vCPUs (AMD EPYC, Intel Xeon).", "r²SCAN relaxation, 128 runs (164 atoms): 119 to 1,020 s each on 16 vCPUs (AMD EPYC, Intel Xeon).", "HSE06 single point, 2 runs (164 atoms): 821 to 843 s each on 16 vCPUs (Intel Xeon)."]}